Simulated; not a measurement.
{"formula": "Mg4NiRh", "space_group": "P4/mmm", "property": "orbital make-up of the electronic states", "method": {"name": "r²SCAN, with Löwdin's projections of the states", "program": "our DFT code", "known_error": "In our tests on 61 crystals, our DFT code and VASP agreed within 0.05 eV on a centre and 1 point on a share nine times in ten, but another choice of orbitals often changes a share by 10 to 60% of itself, and typically moves a centre by 0.1 eV, or by 0.3 for an early metal's d and 0.7 for a metal's p."}, "notes": ["Our DFT code projects the states on free atoms' orbitals, made orthogonal by Löwdin's method, and our own script averages over energy, so counts and shares are approximate.", "A shell's centre is the mean energy of the middle 80% of its filled states, over all its element's atoms, and its marks are the means around their 10% and 90% points. Its count includes its share of the bonds, so a formally empty shell has one too.", "Energies are from the Fermi level, and states are counted down to −12 eV. A shell may have gaps between its marks, so its centre is a mean and needn't be a level. Weight in a distant band can pull a mark far out, and the centre too.", "Densities of states are of both spins, and are converged to about 5%, except beside narrow peaks and in dips. Those at the Fermi level are averaged over about 0.1 eV, so beside a steep edge they take in its tail."], "caution": "Some of these results are doubtful; see the notes after them.", "structure": {"cell": {"a": 3.132, "c": 10.244}, "sites": [["Mg", "2g", 0, 0, 0.3576], ["Mg", "2h", 0.5, 0.5, 0.1421], ["Ni", "1a", 0, 0, 0], ["Rh", "1d", 0.5, 0.5, 0.5]], "relaxed_in": "r²SCAN", "starting_structure": "a calculated one from the Alexandria database"}, "values": {"filled_shells": {"Ni 3d": {"electrons_per_atom": 9.1, "centre_eV": -1.75, "lower_mark_eV": -2.6, "upper_mark_eV": -1.1}, "Rh 4d": {"electrons_per_atom": 9.0, "centre_eV": -2.09, "lower_mark_eV": -3.5, "upper_mark_eV": -1.0}}, "states_at_the_fermi_level_per_eV_per_atom": 0.35, "mean_states_per_eV_per_atom_in_ranges_from_the_fermi_level": {"−1.5 to 0 eV": 0.87, "−0.3 to 0 eV": 0.34, "0 to 0.3 eV": 0.38, "0 to 1.5 eV": 0.34}, "shares_at_the_fermi_level_percent": {"Ni 3d": 25, "Rh 4d": 12, "the rest": 63}, "states_at_the_fermi_level_per_eV_per_atom_of_its_element": {"Ni 3d": 0.53, "Rh 4d": 0.26}}, "ground_state": {"method": "r²SCAN", "program": "our DFT code", "energy_above_hull_meV_per_atom": 28, "magnetic_order": "antiferromagnetic", "kind_of_order_is_decided_in_this_method": false}, "notes_on_the_results": {"notes": ["Within 1.5 eV of the Fermi level the density of states, per eV and atom and averaged over about 0.1 eV, is highest (2.08) at −1.45 eV. It stays above half of that from −2.28 to −1.07 eV, which reaches beyond those 1.5 eV. Within 1.5 eV of the Fermi level it is lowest (0.28) at +0.55 eV.", "The rest of the states lies in shells that aren't named, such as most elements' outer s, or in no orbital, as between the atoms. At the Fermi level it is so large that the named shells are a poor description. Most metals' empty p shells aren't projected on, so their neighbours' counts and shares take in part of that weight.", "The remaining notes are on the crystal's structure and ground state.", "The magnetic order is undecided, since the lowest states are too close to rank with confidence. DFT often gives a metal weak moments that the real one lacks, so this one's may not be real."]}, "run_times": {"this_property": ["Our DFT code, r²SCAN single point with density of states, 3 runs (12 atoms, 1,764-point k-mesh for the density of states, spin-polarised): from 23 s (363 k-points) to 49 s (867 k-points) on 16 vCPUs, summing to 96 s."]}}